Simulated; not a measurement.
{"material": "amorphous Fe₇₀Co₁₇B₈Hf₅", "nominal_atomic_percent": {"B": 8.0, "Co": 17.0, "Fe": 70.0, "Hf": 5.0}, "how_its_cells_were_made": "The learned potential PET-OMat-S 1.0 cooled 4 melts of about 100 atoms (starting temperature 2700 to 2900 K) at 74 to 81 K/ps, with its pressure corrected to DFT's, to 45% of their starting temperature, and then to 300 K in a few ps. VASP, in r²SCAN at one k-point, with collinear spin from a ferromagnetic start, then relaxed each glass's atoms and volume at 0 K. So fast a quench leaves more disorder than a real glass has, and the composition may really crystallise or unmix.", "cell": "Number 3 of 4. One cell's values scatter about the glass's.", "atoms_in_the_cell": {"B": 8, "Co": 16, "Fe": 68, "Hf": 5}, "structure": {"method": "A learned potential's quench, relaxed in r²SCAN by VASP.", "cubic_cell_side_angstrom": 10.452, "positions_angstrom": {"B": [[7.14, 1.4, 8.06], [9.82, 9.38, 1.28], [0.18, 0.43, 6.7], [4.63, 6.48, 3.46], [2.95, 0.66, 8.69], [2.07, 2.26, 0.69], [0.58, 3.88, 9.24], [4.72, 0.9, 1.0]], "Co": [[7.07, 5.47, 8.91], [4.43, 4.92, 8.58], [5.81, 2.82, 1.28], [0.27, 3.1, 0.64], [2.85, 8.83, 8.84], [6.76, 3.29, 9.66], [5.94, 0.8, 2.72], [1.37, 6.78, 2.01], [8.77, 1.65, 6.48], [9.18, 6.64, 9.9], [6.05, 2.84, 3.75], [6.98, 3.52, 5.69], [8.15, 10.33, 0.74], [5.75, 6.4, 7.14], [1.51, 2.01, 9.23], [9.92, 0.35, 2.89]], "Fe": [[4.6, 10.05, 9.68], [1.46, 1.5, 2.5], [7.09, 6.89, 2.83], [7.09, 8.19, 5.71], [0.15, 5.49, 3.8], [0.25, 2.76, 7.42], [3.02, 6.52, 10.01], [4.0, 4.25, 3.94], [4.15, 2.25, 9.87], [0.75, 5.63, 10.43], [9.36, 9.03, 9.59], [4.56, 2.44, 5.71], [4.16, 4.8, 6.27], [5.4, 8.62, 3.6], [2.3, 0.92, 6.62], [8.8, 6.88, 4.51], [0.15, 0.66, 0.46], [5.69, 3.12, 7.67], [3.31, 6.82, 7.51], [3.39, 5.69, 1.94], [4.84, 0.81, 7.67], [5.25, 7.47, 9.42], [7.64, 7.62, 8.14], [9.55, 7.41, 1.77], [2.6, 4.08, 10.3], [7.4, 7.87, 0.33], [6.82, 9.76, 8.82], [5.25, 7.04, 1.39], [3.0, 8.2, 3.48], [1.66, 10.26, 4.3], [1.29, 9.39, 2.12], [0.85, 10.18, 8.55], [4.99, 4.79, 0.26], [9.0, 1.49, 9.24], [9.45, 9.94, 5.16], [0.63, 6.05, 6.11], [0.31, 1.6, 5.03], [2.62, 0.32, 0.36], [8.82, 10.02, 7.48], [5.8, 9.42, 1.18], [10.18, 3.08, 3.27], [9.63, 4.99, 1.71], [1.73, 4.12, 2.41], [7.37, 5.33, 0.87], [9.6, 7.88, 6.72], [0.42, 8.01, 4.07], [4.39, 7.38, 5.39], [9.83, 5.34, 8.03], [5.74, 4.84, 2.53], [2.44, 6.14, 4.43], [9.5, 3.9, 5.53], [4.08, 10.09, 5.13], [0.93, 7.26, 8.43], [3.65, 10.4, 2.59], [1.9, 4.94, 8.05], [8.17, 3.49, 7.72], [8.32, 1.8, 4.15], [3.16, 2.86, 7.72], [3.13, 1.76, 4.11], [8.07, 4.47, 3.6], [3.36, 8.46, 0.95], [6.16, 5.73, 4.8], [1.02, 8.37, 0.07], [3.67, 2.6, 1.93], [8.01, 5.73, 6.47], [4.97, 8.84, 7.27], [6.45, 1.1, 10.24], [9.02, 4.08, 9.88]], "Hf": [[6.58, 0.5, 5.69], [8.26, 2.4, 1.52], [1.83, 3.68, 5.37], [1.88, 8.64, 6.25], [7.88, 9.4, 3.1]]}}, "density": {"method": "The volume that VASP's r²SCAN gave after the learned potential's quench.", "known_error": "Against 31 measured amorphous metals it was 3% high on average, and its root-mean-square error in a change was 9%.", "g_per_cm3": 8.32}}